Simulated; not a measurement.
{"formula": "Y2Ag", "space_group": "Cmcm", "property": "plasma frequency and Fermi velocity", "method": {"name": "r²SCAN", "program": "The DFT code and BoltzTraP2 26.3.1", "known_error": "In our tests on 28 metals, its plasma frequencies missed the measured ones by 13% in the median and were mostly too high, most of all in the magnets Fe and FeSn, at 1.7 and 2.6 times the measured."}, "notes": ["BoltzTraP2 interpolated the bands from 600 irreducible k-points. The sums over the Fermi surface are at 300 K, without spin–orbit coupling. The plasma frequency is Drude's, unscreened. All electrons are taken to have one mean free path λ, which isn't calculated. Correlations that make electrons heavier are left out."], "caution": "The crystal's structure or ground state is in some doubt; see the notes after the results.", "values": {"plasma_frequency_eV": 3.25, "rms_fermi_velocity_1e5_m_per_s": 3.49, "resistivity_times_mean_free_path_1e-16_ohm_m2": 17.2, "lowest_plasma_frequency_eV": 2.33, "highest_plasma_frequency_eV": 3.8, "resistivity_times_mean_free_path_along_best_axis_1e-16_ohm_m2": 11.5, "resistivity_times_mean_free_path_along_worst_axis_1e-16_ohm_m2": 31.5}, "structure": {"cell": {"a": 3.657, "b": 16.599, "c": 5.302}, "sites": [["Y", "4c", 0, 0.0796, 0.25], ["Y", "4c", 0, 0.7791, 0.25], ["Ag", "4c", 0, 0.4256, 0.25]], "relaxed_in": "r²SCAN", "starting_structure": "a calculated one from the Alexandria database"}, "ground_state": {"method": "r²SCAN", "program": "dft", "energy_above_hull_meV_per_atom": 38, "magnetic_order": "none"}, "notes_on_the_results": {"notes": ["The plasma frequency is 3.80 eV along c, 3.42 along a and 2.33 along b, with a root mean square of 3.25. On their own k-mesh, these sums have 0.89 states per eV and atom at the Fermi level.", "The resistivity times λ is 11.5 × 10⁻¹⁶ Ω m² along c, 18.1 along a and 31.5 along b, with a harmonic mean of 17.2.", "The remaining notes are on the crystal's structure and ground state.", "The crystal lies 38 meV per atom above another structure of this formula, one built by analogy with a form of Y₂Au, in space group Pnma."]}, "run_times": {"this_property": ["r²SCAN single point with band energies (6 atoms, 288 k-points, bands at 96 k-points): 19 s on 4 vCPUs (Intel Xeon).", "r²SCAN single point with band energies, 4 runs (6 atoms, 288 k-points): from 9 s (bands at 239 k-points) to 18 s (bands at 320 k-points) on 16 vCPUs (Intel Xeon), summing to 53 s.", "BoltzTraP2, band interpolation and Boltzmann transport, 3 runs (6 atoms, 6 bands): from 4 s (96 irreducible k-points) to 5 s (600 irreducible k-points) on 4 vCPUs (AMD EPYC), summing to 13 s.", "Together these used 16 vCPU-minutes."]}}